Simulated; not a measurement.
{"material": "amorphous SiO₂/largely crystalline HfO₂ with an oxide layer of 75% W and 25% Ce", "family": "dipole layers between amorphous silica and largely crystalline hafnia", "design": {"dopant": "W", "codopant": "Ce", "share": 25}, "added_cations_1e14_per_cm2": {"Ce": 1.81, "W": 5.44}, "method": "Learned potentials made this structure. NEP89 quenched the two films, and PET-MAD relaxed them, and then, with every mass set to 25 u, melted the middle of the stack at 5000 K, held it at 3200 K for 4.5 ps, cooled it to 1400 K in 9 ps and then to 100 K, and relaxed it. r²SCAN at 500 eV (PAW, Γ point, dipole correction) then relaxed it for up to 12 steps, towards 0.12 eV/Å. Atoms tagged 0 stayed where the potentials put them, and those tagged 2 moved as one body. The undoped stacks' and crystalline oxides' values were calculated beforehand in the DFT code, with the same PAW files. A threshold shift is the vacuum step of a blank, which is the same stack with a layer of HfO₂, less this stack's.", "check_against_measurements": "This method missed its check: for six elements, differences between mean shifts were 0.32 V off, where 0.25 was allowed and predicting no change gives 0.44. That supports a large change's direction, and not its size. The other quantities are unchecked. No measured shift was compared for Ce. No measured shift was compared for W.", "limits": "There is no silicon channel, gate metal or fixed charge, and the layer was put at the interface by hand. The potentials have no explicit long-range electrostatics. PET-MAD's energies favour large dipoles more than r²SCAN's do, so it probably exaggerates differences between layers. The slab's free faces can set its gap. The melt's height is fixed by an assumed volume for each oxide, which the added thickness mostly repeats.", "note": "This is one small glass. Its step scatters from glass to glass by 0.6 to 1.2 V, depending on the layer, so only the mean of many is a prediction. A state's shares are as the DFT code divides it among the atoms, and another division would give other shares.", "zero_of_the_shifts": "The blank only adds HfO₂ to HfO₂, which should shift nothing, yet its vacuum step lies 0.26 ± 0.05 V from that of the stack with no layer, for an unknown cause. So the zero of these shifts is unsure by about that much, and those from the blank were mostly more negative than the measured ones.", "threshold_shift_of_all_cells_V": {"mean": -0.38, "standard_error": 0.066, "cells": 123, "mean_from_the_stack_with_no_layer": -0.108}, "r2SCAN": {"vacuum_step_hafnia_less_silica_eV": -0.784, "slab_gap_eV": 0.883, "highest_filled_state_shares": {"O": 0.96, "Si": 0.0, "Hf": 0.04, "W": 0.0, "Ce": 0.0}, "lowest_empty_state_shares": {"O": 0.04, "Si": 0.0, "Hf": 0.0, "W": 0.01, "Ce": 0.95}, "threshold_shift_V": -0.505, "largest_force_left_eV_per_angstrom": 0.099, "dopants": {"Ce": {"effective_coordination_number": 3.37, "oxygen_bond_angstrom": 2.132, "share_of_its_oxygens_on_Si": 0.25, "share_of_its_oxygens_on_Hf": 0.62}, "W": {"effective_coordination_number": 4.54, "oxygen_bond_angstrom": 1.847, "share_of_its_oxygens_on_Si": 0.21, "share_of_its_oxygens_on_Hf": 0.57}}, "Si_O_Si_bridges": 43, "oxygens_on_one_Si": 10, "O_O_bonds": 0}, "structure_from_the_learned_potentials": {"cell_angstrom": [10.5, 10.5, 30.0], "elements": "O O O Si O Si Si Si Si O O O Si O O Si O O Si O Si O O Si O Si O Si O Si O O O O O Si O O Si O Si O O O O O O Si O O O O O O O Si O Si Si Si Si O Si O O O O O Si O O O O Hf O Hf Hf O O O O O O O O O Hf Hf O O O Hf O Hf O O O O Hf O Hf O O O Hf O Hf Hf O O O O Hf Hf Hf O Hf Hf O Hf O O O Hf Hf Hf O O O Hf O Hf O O O O O O O O Hf O O O O O O O W O O O O O O O O W O O Ce W O W O O O W O W O Ce O O", "tags": "101001111001011111000011000010001111110101010010000100011110101101010100221221221222211121211122222122112111212212211112111122121221112121111222111111111111111111111111111111", "positions_angstrom": [[4.927, 5.69, 11.647], [8.64, 5.703, 7.403], [2.482, 9.857, 8.861], [5.654, 4.928, 6.593], [6.681, 10.021, 8.703], [5.949, 0.917, 8.961], [0.348, 3.593, 13.304], [3.615, 6.411, 11.055], [1.691, 4.843, 9.141], [6.353, 4.644, 8.04], [8.553, 8.902, 7.285], [0.809, 2.337, 12.37], [1.719, 0.686, 8.384], [7.63, 3.902, 15.861], [9.196, 7.977, 12.279], [8.38, 0.974, 10.434], [4.609, 0.742, 9.82], [9.111, 2.286, 10.999], [2.967, 1.622, 5.815], [2.766, 3.223, 5.504], [8.082, 9.222, 8.782], [2.188, 3.916, 7.873], [7.936, 8.212, 10.051], [1.603, 2.438, 10.934], [8.873, 7.211, 5.256], [7.969, 4.474, 8.25], [9.904, 9.843, 5.244], [2.728, 4.519, 6.458], [9.561, 4.304, 12.475], [0.227, 0.651, 5.785], [0.451, 7.987, 6.626], [4.494, 1.259, 5.322], [7.041, 3.96, 11.866], [9.052, 10.48, 9.321], [8.452, 4.506, 9.786], [2.642, 8.343, 9.275], [1.25, 1.385, 9.757], [6.606, 8.662, 12.5], [8.563, 2.838, 5.862], [3.038, 10.216, 11.803], [8.208, 5.837, 5.832], [7.03, 1.703, 9.87], [2.876, 1.287, 7.409], [3.198, 2.295, 11.292], [8.455, 3.114, 7.476], [5.592, 3.574, 5.728], [1.886, 10.4, 15.927], [9.53, 8.482, 6.072], [0.432, 0.506, 7.401], [6.58, 5.996, 5.785], [1.726, 0.815, 5.123], [1.331, 8.147, 10.285], [4.114, 5.325, 6.719], [0.811, 6.047, 8.412], [7.326, 1.817, 5.447], [7.99, 8.792, 11.609], [6.565, 10.266, 14.631], [4.037, 0.865, 11.336], [5.794, 9.927, 13.249], [1.43, 6.865, 7.16], [5.816, 4.714, 12.642], [1.761, 5.754, 6.009], [8.534, 3.788, 11.251], [1.097, 3.837, 10.26], [8.563, 4.352, 5.176], [4.292, 3.814, 16.318], [5.712, 1.647, 7.56], [2.958, 5.477, 9.92], [5.797, 2.002, 5.99], [5.364, 0.684, 12.328], [2.737, 7.598, 7.79], [9.898, 2.016, 5.481], [8.169, 3.062, 23.064], [9.643, 10.061, 24.448], [9.457, 5.327, 20.161], [9.645, 3.062, 24.448], [1.806, 8.311, 23.345], [9.49, 7.746, 20.287], [0.439, 4.81, 24.816], [2.919, 6.561, 23.061], [3.155, 8.335, 18.509], [5.64, 6.563, 22.867], [8.498, 1.313, 24.877], [3.247, 4.812, 24.875], [8.167, 6.565, 23.065], [6.586, 5.752, 13.661], [2.627, 4.404, 17.563], [6.057, 4.405, 17.108], [0.438, 8.312, 24.819], [4.069, 3.084, 20.437], [5.639, 10.062, 22.867], [4.785, 7.41, 17.966], [6.3, 3.329, 18.697], [0.625, 6.513, 20.624], [0.392, 3.061, 22.86], [5.687, 1.311, 24.824], [2.921, 3.062, 23.06], [8.498, 8.314, 24.877], [4.393, 3.06, 24.451], [4.14, 5.479, 18.308], [7.056, 1.313, 23.352], [3.246, 1.312, 24.874], [4.379, 10.003, 20.5], [6.708, 1.356, 21.16], [7.058, 4.812, 23.351], [8.354, 10.375, 19.795], [2.184, 2.974, 20.672], [6.325, 9.977, 20.415], [0.39, 10.06, 22.861], [6.064, 10.35, 18.332], [0.39, 6.562, 22.862], [8.499, 4.814, 24.876], [7.649, 6.63, 20.338], [7.054, 8.313, 23.354], [1.808, 4.81, 23.345], [1.71, 1.086, 21.125], [2.668, 9.808, 19.706], [3.398, 3.045, 14.571], [6.893, 4.904, 21.163], [4.39, 10.061, 24.451], [0.918, 5.763, 18.645], [0.753, 10.496, 18.674], [1.958, 5.549, 16.022], [2.561, 9.851, 13.739], [1.807, 1.312, 23.344], [9.643, 6.562, 24.448], [1.533, 8.388, 20.946], [5.688, 4.811, 24.821], [5.72, 6.296, 16.412], [4.391, 6.56, 24.451], [5.642, 3.061, 22.866], [5.768, 7.393, 14.731], [10.23, 1.412, 16.573], [4.025, 6.143, 14.285], [3.245, 8.312, 24.873], [7.745, 7.544, 14.998], [0.438, 1.312, 24.816], [6.161, 7.618, 19.282], [2.1, 2.637, 16.343], [1.701, 4.871, 21.225], [5.983, 3.15, 20.633], [2.918, 10.062, 23.061], [8.167, 10.063, 23.064], [5.686, 8.312, 24.826], [8.137, 10.413, 11.649], [3.869, 7.815, 10.229], [10.136, 3.612, 14.789], [3.052, 0.772, 18.261], [0.553, 7.497, 11.856], [1.872, 4.224, 13.677], [3.011, 1.277, 14.015], [4.524, 9.0, 13.782], [1.709, 3.119, 18.792], [2.482, 6.745, 12.256], [7.17, 8.38, 21.323], [7.761, 5.703, 18.387], [0.463, 6.496, 13.658], [6.05, 0.086, 16.536], [7.515, 1.283, 16.618], [4.75, 1.136, 16.209], [8.775, 5.876, 14.586], [9.583, 5.242, 18.191], [10.471, 6.12, 11.005], [1.586, 1.015, 17.221], [2.316, 8.027, 14.911], [9.687, 6.119, 16.605], [0.961, 9.093, 12.909], [8.858, 2.324, 15.782], [4.898, 3.642, 13.412], [2.24, 6.35, 14.431], [9.557, 3.585, 17.704], [10.013, 9.936, 20.618], [5.369, 8.758, 16.384], [8.649, 1.591, 14.267]]}, "structure_after_r2SCAN": {"cell_angstrom": [10.5, 10.5, 30.0], "elements": "O O O Si O Si Si Si Si O O O Si O O Si O O Si O Si O O Si O Si O Si O Si O O O O O Si O O Si O Si O O O O O O Si O O O O O O O Si O Si Si Si Si O Si O O O O O Si O O O O Hf O Hf Hf O O O O O O O O O Hf Hf O O O Hf O Hf O O O O Hf O Hf O O O Hf O Hf Hf O O O O Hf Hf Hf O Hf Hf O Hf O O O Hf Hf Hf O O O Hf O Hf O O O O O O O O Hf O O O O O O O W O O O O O O O O W O O Ce W O W O O O W O W O Ce O O", "tags": "101001111001011111000011000010001111110101010010000100011110101101010100221221221222211121211122222122112111212212211112111122121221112121111222111111111111111111111111111111", "positions_angstrom": [[4.998, 5.704, 11.505], [8.64, 5.703, 7.403], [2.483, 9.87, 8.852], [5.654, 4.928, 6.593], [6.681, 10.021, 8.703], [5.961, 0.922, 8.95], [0.447, 3.691, 13.209], [3.685, 6.416, 10.92], [1.716, 4.866, 9.107], [6.353, 4.644, 8.04], [8.553, 8.902, 7.285], [0.843, 2.382, 12.322], [1.719, 0.686, 8.384], [7.622, 4.022, 15.535], [9.071, 7.923, 12.431], [8.388, 0.965, 10.442], [4.58, 0.759, 9.729], [9.132, 2.281, 10.985], [2.967, 1.622, 5.815], [2.766, 3.223, 5.504], [8.082, 9.222, 8.782], [2.188, 3.916, 7.873], [7.965, 8.219, 10.057], [1.606, 2.502, 10.879], [8.873, 7.211, 5.256], [7.969, 4.474, 8.25], [9.904, 9.843, 5.244], [2.728, 4.519, 6.458], [9.686, 4.383, 12.329], [0.227, 0.651, 5.785], [0.451, 7.987, 6.626], [4.494, 1.259, 5.322], [7.142, 4.033, 11.881], [9.052, 10.483, 9.317], [8.483, 4.492, 9.758], [2.693, 8.362, 9.242], [1.236, 1.447, 9.716], [6.497, 8.69, 12.379], [8.563, 2.838, 5.862], [2.983, 10.261, 11.634], [8.208, 5.837, 5.832], [7.028, 1.69, 9.891], [2.876, 1.287, 7.409], [3.21, 2.382, 11.171], [8.455, 3.114, 7.476], [5.592, 3.574, 5.728], [1.775, 10.49, 15.655], [9.53, 8.482, 6.072], [0.432, 0.506, 7.401], [6.58, 5.996, 5.785], [1.726, 0.815, 5.123], [1.389, 8.094, 10.193], [4.114, 5.325, 6.719], [0.811, 6.047, 8.412], [7.326, 1.817, 5.447], [7.972, 8.775, 11.621], [6.553, 10.27, 14.43], [3.988, 0.929, 11.22], [5.714, 10.003, 13.074], [1.43, 6.865, 7.16], [5.885, 4.813, 12.566], [1.761, 5.754, 6.009], [8.6, 3.799, 11.216], [1.098, 3.933, 10.271], [8.563, 4.352, 5.176], [4.348, 3.941, 16.196], [5.712, 1.647, 7.56], [3.042, 5.473, 9.795], [5.797, 2.002, 5.99], [5.324, 0.788, 12.198], [2.737, 7.598, 7.79], [9.898, 2.016, 5.481], [8.184, 3.19, 22.635], [9.657, 10.188, 24.02], [9.442, 5.445, 19.832], [9.659, 3.189, 24.02], [1.82, 8.438, 22.917], [9.52, 7.826, 19.683], [0.453, 4.937, 24.387], [2.933, 6.688, 22.632], [2.994, 8.456, 18.184], [5.654, 6.69, 22.438], [8.512, 1.44, 24.448], [3.261, 4.939, 24.446], [8.182, 6.692, 22.636], [6.608, 5.933, 13.528], [2.694, 4.478, 17.368], [6.158, 4.594, 16.82], [0.452, 8.439, 24.39], [4.056, 3.229, 19.914], [5.653, 10.189, 22.439], [4.668, 7.558, 17.761], [6.399, 3.444, 18.335], [0.646, 6.619, 20.235], [0.406, 3.188, 22.432], [5.701, 1.438, 24.395], [2.935, 3.189, 22.632], [8.512, 8.441, 24.449], [4.407, 3.188, 24.022], [4.079, 5.657, 18.161], [7.07, 1.44, 22.924], [3.26, 1.44, 24.445], [4.346, 9.963, 20.136], [6.706, 1.468, 20.747], [7.072, 4.94, 22.922], [8.256, 10.464, 19.237], [2.189, 3.08, 20.308], [6.276, 10.08, 20.057], [0.404, 10.188, 22.433], [5.88, 10.685, 18.044], [0.404, 6.689, 22.433], [8.513, 4.941, 24.447], [7.642, 6.761, 19.96], [7.068, 8.44, 22.925], [1.822, 4.937, 22.917], [1.811, 1.191, 20.745], [2.589, 9.93, 19.424], [3.557, 2.948, 14.494], [6.877, 5.026, 20.744], [4.404, 10.188, 24.023], [0.919, 5.807, 18.302], [0.687, 10.636, 18.395], [2.075, 5.648, 15.85], [2.431, 9.909, 13.544], [1.821, 1.439, 22.916], [9.658, 6.689, 24.02], [1.475, 8.503, 20.603], [5.702, 4.938, 24.392], [5.616, 6.48, 16.215], [4.405, 6.687, 24.022], [5.656, 3.188, 22.438], [5.781, 7.618, 14.59], [10.184, 1.536, 16.3], [4.097, 6.347, 14.049], [3.26, 8.439, 24.444], [7.754, 7.693, 14.931], [0.452, 1.44, 24.388], [6.114, 7.824, 19.012], [2.122, 2.717, 16.056], [1.734, 4.998, 20.81], [5.972, 3.269, 20.236], [2.932, 10.189, 22.632], [8.181, 10.19, 22.636], [5.7, 8.439, 24.397], [8.154, 10.396, 11.653], [3.953, 7.838, 10.152], [10.191, 3.723, 14.658], [3.041, 0.838, 17.917], [0.556, 7.498, 11.754], [1.978, 4.298, 13.557], [2.969, 1.302, 13.753], [4.423, 9.142, 13.638], [1.62, 3.135, 18.452], [2.475, 6.7, 12.066], [7.375, 8.574, 20.908], [7.748, 5.872, 18.02], [0.506, 6.468, 13.435], [5.972, 0.308, 16.264], [7.475, 1.402, 16.308], [4.739, 1.403, 15.718], [8.8, 6.15, 14.251], [9.586, 5.361, 17.863], [10.131, 6.401, 10.817], [1.532, 1.126, 16.963], [2.207, 8.063, 14.638], [9.725, 6.191, 16.256], [0.792, 9.171, 12.635], [8.853, 2.468, 15.481], [4.979, 3.748, 13.349], [2.327, 6.357, 14.225], [9.473, 3.692, 17.445], [9.803, 9.948, 20.208], [5.319, 8.96, 16.219], [8.642, 1.745, 13.963]]}, "run_times": ["melt and quench of 2 cells with the learned potential PET-MAD, 64 runs (174 atoms): 2,205 to 5,605 s each on 4 vCPUs (AMD EPYC, Intel Xeon).", "r²SCAN relaxation, 128 runs (174 atoms): 479 to 16,549 s each on 16 vCPUs (AMD EPYC, Intel Xeon).", "HSE06 single point, 4 runs (174 atoms): 662 to 1,140 s each on 16 vCPUs (AMD EPYC, Intel Xeon)."]}